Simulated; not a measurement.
{"formula": "Na2Rh2NpS6", "space_group": "C2/m", "property": "band gap", "method": {"name": "HSE06, without phonons or spin–orbit coupling", "program": "dft", "known_error": "We have no test on such magnets, and in our tests on four magnetic dioxides of actinides HSE06 missed the measured gap by 0.3 eV on average."}, "notes": ["Whether the gap is direct is judged in the zone of the magnetic cell, which is twice as large as the crystal's primitive cell and folds its bands.", "HSE06 with spin–orbit coupling isn't set up here for magnets.", "Spin–orbit coupling, which is left out, splits a partly filled f shell, and may change this gap markedly.", "The remaining notes are on the crystal's structure and ground state.", "A partly filled 5f shell has several states in r²SCAN, and a calculation can end in one that is up to 0.1 eV per atom above the lowest, with another gap and another ranking of the magnetic orders.", "The ground state's moments on neptunium are the spins alone, without the orbital moments that spin–orbit coupling brings. The real moments on neptunium, and their order, may be quite different, or they may vanish.", "r²SCAN puts the filled 5f levels of neptunium too high and the empty ones too low, so the real gap may be much wider than r²SCAN's.", "r²SCAN can choose the wrong magnetic order, or give one to a crystal that really has none."], "caution": "The crystal's structure or ground state is in some doubt; see the notes after the results.", "structure": {"cell": {"a": 6.098, "b": 10.859, "c": 7.116, "beta": 106.36}, "sites": [["Na", "4g", 0, 0.1596, 0], ["Rh", "4h", 0, 0.3339, 0.5], ["Np", "2c", 0, 0, 0.5], ["S", "4i", 0.3011, 0, 0.2914], ["S", "8j", 0.2473, 0.1853, 0.704]], "relaxed_in": "r²SCAN", "starting_structure": "a calculated one from the Alexandria database"}, "values": {"band_gap_eV": 2.04, "gap_type": "indirect", "least_direct_gap_eV": 2.11, "band_gap_with_spin_orbit_eV": null}, "ground_state": {"method": "r²SCAN", "program": "dft", "energy_above_hull_meV_per_atom": 17, "band_gap_eV": 0.87, "magnetic_order": "antiferromagnetic", "kind_of_order_is_decided_in_this_method": false}, "notes_on_the_results": {"notes": ["The remaining notes are on the crystal's structure and ground state.", "The magnetic order is undecided, since the orders that were compared may have ended in different structures or states."]}, "run_times": {"this_property": ["HSE06 single point with band energies, 2 runs (22 atoms, 18 k-points, bands at 8 k-points, spin-polarised): 10 to 34 min each on 16 vCPUs (AMD EPYC).", "PBEsol+U single point, 2 runs (22 atoms, 8 k-points, spin-polarised): 42 to 73 s each on 4 vCPUs.", "PBEsol+U single point (22 atoms, 8 k-points, spin-polarised): 65 s on 16 vCPUs (AMD EPYC).", "PBEsol+U search for the lowest filling of the orbitals (22 atoms, 8 k-points, spin-polarised, light settings): 3.3 min on 4 vCPUs (AMD EPYC).", "Together these used 13 vCPU-hours."]}}